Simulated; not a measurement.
{"material": "amorphous SiO₂/largely crystalline HfO₂ with an oxide layer of 75% Sr and 25% Ta", "family": "dipole layers between amorphous silica and largely crystalline hafnia", "design": {"dopant": "Sr", "codopant": "Ta", "share": 25}, "added_cations_1e14_per_cm2": {"Sr": 5.44, "Ta": 1.81}, "method": "Learned potentials made this structure. NEP89 quenched the two films, and PET-MAD relaxed them, and then, with every mass set to 25 u, melted the middle of the stack at 5000 K, held it at 3200 K for 4.5 ps, cooled it to 1400 K in 9 ps and then to 100 K, and relaxed it. r²SCAN at 500 eV (PAW, Γ point, dipole correction) then relaxed it for up to 12 steps, towards 0.12 eV/Å. Atoms tagged 0 stayed where the potentials put them, and those tagged 2 moved as one body. The undoped stacks' and crystalline oxides' values were calculated beforehand in the DFT code, with the same PAW files. A threshold shift is the vacuum step of a blank, which is the same stack with a layer of HfO₂, less this stack's.", "check_against_measurements": "This method missed its check: for six elements, differences between mean shifts were 0.32 V off, where 0.25 was allowed and predicting no change gives 0.44. That supports a large change's direction, and not its size. The other quantities are unchecked. Measured with Sr alone, in other stacks: the most negative of five caps of unknown dose (Kirsch et al., Applied Physics Letters, 2008), whose shifts were 0.25 to 0.6 V in size (Sivasubramani et al., VLSI Symposium 2007).", "limits": "There is no silicon channel, gate metal or fixed charge, and the layer was put at the interface by hand. The potentials have no explicit long-range electrostatics. PET-MAD's energies favour large dipoles more than r²SCAN's do, so it probably exaggerates differences between layers. The slab's free faces can set its gap. The melt's height is fixed by an assumed volume for each oxide, which the added thickness mostly repeats.", "note": "This is one small glass. Its step scatters from glass to glass by 0.6 to 1.2 V, depending on the layer, so only the mean of many is a prediction. A state's shares are as the DFT code divides it among the atoms, and another division would give other shares.", "zero_of_the_shifts": "The blank only adds HfO₂ to HfO₂, which should shift nothing, yet its vacuum step lies 0.26 ± 0.05 V from that of the stack with no layer, for an unknown cause. So the zero of these shifts is unsure by about that much, and those from the blank were mostly more negative than the measured ones.", "threshold_shift_of_all_cells_V": {"mean": -0.908, "standard_error": 0.078, "cells": 128, "mean_from_the_stack_with_no_layer": -0.643}, "r2SCAN": {"vacuum_step_hafnia_less_silica_eV": -0.451, "slab_gap_eV": 3.887, "highest_filled_state_shares": {"Si": 0.0, "O": 0.95, "Hf": 0.04, "Sr": 0.0, "Ta": 0.0}, "lowest_empty_state_shares": {"Si": 0.01, "O": 0.38, "Hf": 0.15, "Sr": 0.01, "Ta": 0.46}, "threshold_shift_V": -1.15, "largest_force_left_eV_per_angstrom": 0.056, "dopants": {"Sr": {"effective_coordination_number": 5.19, "oxygen_bond_angstrom": 2.517, "share_of_its_oxygens_on_Si": 0.5, "share_of_its_oxygens_on_Hf": 0.61}, "Ta": {"effective_coordination_number": 5.77, "oxygen_bond_angstrom": 1.982, "share_of_its_oxygens_on_Si": 0.08, "share_of_its_oxygens_on_Hf": 0.92}}, "Si_O_Si_bridges": 43, "oxygens_on_one_Si": 10, "O_O_bonds": 0}, "structure_from_the_learned_potentials": {"cell_angstrom": [10.5, 10.5, 29.0], "elements": "Si Si Si Si O Si O O O O O O O O Si O Si O O O O Si Si O Si O Si Si O Si O Si O O Si O O Si Si O Si O O O Si O Si O O O O O O O O Si O O O Si O O O O O O Si O O O Si O O O O Hf Hf Hf O O Hf O Hf O Hf O O Hf O O Hf Hf O O Hf Hf O O Hf Hf O O O O Hf O O Hf O Hf O O Hf O O O O O O O Hf O O O O Hf Hf O O O O O Hf Hf O O O O O O O O Hf Hf Sr Sr O O O Sr Ta Sr O O O O Ta O O O Sr Sr O", "tags": "1011010101001010100110011001000000101001000111001101111100101101010111101222222221111221111221211111112211122121212122121112112122111222121222221111111111111111111", "positions_angstrom": [[4.885, 10.01, 11.78], [0.029, 0.477, 6.172], [3.426, 2.152, 11.754], [1.276, 1.105, 9.766], [0.359, 4.674, 5.533], [9.303, 2.545, 10.926], [9.82, 3.483, 7.555], [8.504, 1.269, 11.591], [0.684, 6.24, 7.743], [6.482, 10.048, 11.514], [0.181, 1.954, 5.521], [3.672, 9.9, 7.825], [9.823, 7.716, 10.04], [10.15, 7.222, 5.544], [4.297, 4.06, 9.423], [7.643, 7.976, 5.622], [10.224, 6.419, 9.115], [6.54, 6.491, 7.42], [8.519, 3.264, 5.252], [4.096, 9.902, 10.36], [4.414, 8.67, 12.593], [5.299, 6.483, 8.432], [2.772, 0.63, 7.223], [2.839, 3.168, 12.798], [8.044, 10.245, 11.174], [7.267, 3.893, 7.475], [9.726, 9.904, 8.693], [2.344, 6.373, 10.293], [4.418, 3.445, 7.924], [9.18, 8.419, 6.049], [9.658, 9.838, 5.373], [4.358, 3.107, 6.353], [4.987, 6.878, 5.341], [2.139, 1.494, 8.451], [8.095, 3.727, 15.057], [1.559, 10.446, 6.381], [8.088, 9.088, 16.724], [0.732, 6.16, 6.113], [6.57, 6.749, 5.832], [5.171, 7.958, 9.062], [3.713, 6.039, 6.004], [9.44, 8.628, 7.668], [3.912, 6.239, 7.608], [4.385, 2.915, 10.563], [3.836, 8.895, 9.14], [7.757, 7.017, 11.479], [8.556, 4.02, 8.43], [9.779, 0.637, 7.617], [4.418, 0.963, 12.386], [5.154, 6.034, 12.792], [2.232, 6.563, 5.611], [0.036, 2.108, 9.994], [5.511, 5.223, 9.488], [10.072, 6.956, 12.834], [8.273, 3.29, 9.859], [9.195, 7.638, 11.67], [7.074, 5.351, 5.182], [8.817, 5.601, 8.752], [9.68, 3.446, 12.168], [9.993, 3.36, 5.944], [0.807, 5.823, 10.23], [2.221, 1.263, 11.051], [3.708, 4.437, 5.656], [0.624, 10.109, 9.539], [3.584, 1.677, 6.264], [2.742, 6.647, 11.87], [7.146, 3.866, 5.85], [3.046, 5.008, 9.773], [2.653, 7.78, 9.498], [8.393, 10.118, 9.595], [3.968, 7.134, 12.874], [5.812, 2.971, 5.62], [0.698, 0.52, 20.122], [0.728, 6.738, 23.766], [7.731, 6.738, 23.758], [4.231, 0.119, 22.288], [5.98, 2.784, 23.388], [7.73, 0.121, 22.29], [5.98, 4.254, 21.996], [9.483, 6.783, 21.803], [9.48, 2.783, 23.395], [6.019, 10.135, 18.045], [2.368, 1.902, 19.667], [6.072, 5.285, 18.326], [6.108, 8.976, 16.111], [5.982, 6.782, 21.803], [9.481, 4.255, 22.004], [0.746, 3.654, 16.71], [9.745, 8.753, 18.926], [5.823, 10.261, 14.823], [4.257, 4.116, 18.089], [7.731, 5.369, 22.285], [7.726, 3.931, 23.816], [9.039, 6.0, 17.939], [0.731, 5.371, 22.291], [5.532, 5.639, 14.808], [0.722, 6.121, 20.039], [7.407, 8.042, 19.458], [9.653, 1.937, 19.724], [2.615, 6.806, 19.64], [0.757, 1.985, 15.788], [2.207, 8.351, 18.436], [2.477, 1.535, 21.806], [2.479, 9.507, 22.004], [3.932, 9.547, 18.495], [3.074, 5.915, 17.902], [0.972, 8.178, 15.905], [0.728, 0.121, 22.291], [5.982, 1.531, 21.805], [5.861, 1.613, 19.534], [2.477, 6.786, 21.807], [0.754, 3.04, 19.958], [4.23, 5.37, 22.287], [9.189, 0.726, 18.133], [4.232, 6.736, 23.761], [9.618, 4.267, 15.007], [9.48, 9.506, 21.999], [4.231, 3.929, 23.814], [2.744, 0.594, 18.13], [5.981, 9.504, 21.999], [5.932, 6.695, 19.77], [7.641, 2.931, 19.541], [4.564, 4.441, 16.015], [0.73, 1.489, 23.766], [7.835, 5.562, 20.156], [9.407, 6.954, 19.67], [2.48, 2.783, 23.391], [4.199, 5.501, 20.172], [7.729, 9.18, 23.816], [0.727, 9.181, 23.817], [4.415, 8.013, 19.751], [1.386, 5.382, 15.788], [2.492, 7.072, 16.274], [2.479, 8.034, 23.392], [4.231, 9.178, 23.815], [0.731, 3.931, 23.818], [4.212, 2.869, 19.826], [7.731, 1.488, 23.765], [7.616, 0.341, 20.134], [4.23, 1.487, 23.76], [2.48, 4.256, 22.002], [9.48, 1.534, 21.809], [5.981, 8.032, 23.388], [9.479, 8.033, 23.389], [0.721, 10.116, 17.353], [9.905, 1.47, 13.918], [7.894, 2.16, 14.855], [5.513, 2.464, 17.743], [2.388, 3.277, 17.882], [5.429, 2.005, 15.302], [7.939, 4.432, 18.305], [0.958, 4.915, 13.133], [9.029, 9.284, 12.032], [4.339, 0.29, 20.154], [3.583, 6.892, 14.46], [7.433, 4.228, 16.477], [8.094, 9.7, 18.537], [9.612, 3.437, 17.98], [7.006, 4.472, 14.032], [6.606, 7.14, 15.394], [9.423, 6.955, 15.432], [7.036, 4.935, 11.606], [4.229, 8.447, 16.743]]}, "structure_after_r2SCAN": {"cell_angstrom": [10.5, 10.5, 29.0], "elements": "Si Si Si Si O Si O O O O O O O O Si O Si O O O O Si Si O Si O Si Si O Si O Si O O Si O O Si Si O Si O O O Si O Si O O O O O O O O Si O O O Si O O O O O O Si O O O Si O O O O Hf Hf Hf O O Hf O Hf O Hf O O Hf O O Hf Hf O O Hf Hf O O Hf Hf O O O O Hf O O Hf O Hf O O Hf O O O O O O O Hf O O O O Hf Hf O O O O O Hf Hf O O O O O O O O Hf Hf Sr Sr O O O Sr Ta Sr O O O O Ta O O O Sr Sr O", "tags": "1011010101001010100110011001000000101001000111001101111100101101010111101222222221111221111221211111112211122121212122121112112122111222121222221111111111111111111", "positions_angstrom": [[4.845, 10.049, 11.773], [0.029, 0.477, 6.172], [3.41, 2.209, 11.722], [1.253, 1.13, 9.761], [0.359, 4.674, 5.533], [9.271, 2.536, 10.907], [9.82, 3.483, 7.555], [8.426, 1.278, 11.53], [0.684, 6.24, 7.743], [6.419, 10.082, 11.409], [0.181, 1.954, 5.521], [3.672, 9.9, 7.825], [9.859, 7.768, 9.969], [10.15, 7.222, 5.544], [4.274, 4.069, 9.406], [7.643, 7.976, 5.622], [10.218, 6.43, 9.091], [6.54, 6.491, 7.42], [8.519, 3.264, 5.252], [4.032, 9.929, 10.348], [4.348, 8.698, 12.533], [5.299, 6.483, 8.432], [2.772, 0.63, 7.223], [2.932, 3.262, 12.779], [7.976, 10.257, 11.108], [7.267, 3.893, 7.475], [9.726, 9.904, 8.693], [2.305, 6.38, 10.233], [4.418, 3.445, 7.924], [9.18, 8.419, 6.049], [9.658, 9.838, 5.373], [4.358, 3.107, 6.353], [4.987, 6.878, 5.341], [2.139, 1.494, 8.451], [7.977, 3.841, 14.816], [1.559, 10.446, 6.381], [7.989, 9.318, 16.281], [0.732, 6.16, 6.113], [6.57, 6.749, 5.832], [5.142, 7.952, 9.073], [3.713, 6.039, 6.004], [9.44, 8.628, 7.668], [3.912, 6.239, 7.608], [4.362, 2.909, 10.513], [3.812, 8.903, 9.143], [7.64, 7.24, 11.199], [8.556, 4.02, 8.43], [9.779, 0.637, 7.617], [4.369, 1.009, 12.348], [5.14, 6.091, 12.62], [2.232, 6.563, 5.611], [-0.02, 2.099, 9.942], [5.492, 5.221, 9.471], [9.892, 6.896, 12.66], [8.254, 3.311, 9.852], [9.108, 7.709, 11.529], [7.074, 5.351, 5.182], [8.817, 5.601, 8.752], [9.68, 3.391, 12.16], [9.993, 3.36, 5.944], [0.772, 5.81, 10.202], [2.162, 1.358, 11.057], [3.708, 4.437, 5.656], [0.618, 10.125, 9.546], [3.584, 1.677, 6.264], [2.684, 6.674, 11.794], [7.146, 3.866, 5.85], [3.013, 5.012, 9.727], [2.612, 7.786, 9.436], [8.366, 10.124, 9.543], [3.935, 7.152, 12.756], [5.812, 2.971, 5.62], [0.536, 0.73, 19.699], [0.555, 6.973, 23.358], [7.558, 6.972, 23.351], [4.058, 0.354, 21.88], [5.807, 3.018, 22.981], [7.558, 0.355, 21.882], [5.808, 4.489, 21.588], [9.31, 7.017, 21.395], [9.307, 3.018, 22.987], [5.878, 10.283, 17.592], [2.187, 2.11, 19.26], [5.868, 5.525, 17.926], [6.002, 9.122, 15.694], [5.809, 7.016, 21.395], [9.308, 4.489, 21.597], [0.52, 3.866, 16.417], [9.579, 8.949, 18.52], [5.828, 10.348, 14.327], [4.079, 4.285, 17.706], [7.558, 5.603, 21.878], [7.554, 4.166, 23.408], [8.878, 6.166, 17.576], [0.558, 5.605, 21.883], [5.523, 5.647, 14.634], [0.557, 6.344, 19.615], [7.241, 8.251, 19.024], [9.446, 2.14, 19.315], [2.461, 7.008, 19.235], [0.588, 2.206, 15.491], [2.065, 8.519, 17.959], [2.304, 1.769, 21.398], [2.306, 9.742, 21.597], [3.802, 9.767, 18.064], [2.983, 6.118, 17.52], [0.834, 8.448, 15.458], [0.556, 0.356, 21.884], [5.809, 1.766, 21.398], [5.702, 1.836, 19.178], [2.304, 7.02, 21.4], [0.55, 3.243, 19.5], [4.058, 5.604, 21.879], [9.032, 0.925, 17.724], [4.059, 6.97, 23.353], [9.467, 4.45, 14.823], [9.307, 9.74, 21.592], [4.058, 4.163, 23.406], [2.599, 0.801, 17.722], [5.808, 9.738, 21.591], [5.747, 6.936, 19.369], [7.456, 3.171, 19.231], [4.39, 4.441, 15.665], [0.557, 1.723, 23.358], [7.637, 5.784, 19.749], [9.237, 7.166, 19.269], [2.307, 3.017, 22.984], [4.035, 5.732, 19.79], [7.556, 9.414, 23.408], [0.554, 9.415, 23.409], [4.232, 8.241, 19.334], [1.173, 5.633, 15.554], [2.33, 7.337, 15.962], [2.306, 8.268, 22.985], [4.058, 9.412, 23.407], [0.558, 4.166, 23.411], [4.045, 3.076, 19.44], [7.558, 1.723, 23.357], [7.456, 0.554, 19.712], [4.057, 1.721, 23.352], [2.308, 4.49, 21.594], [9.307, 1.769, 21.401], [5.808, 8.266, 22.981], [9.306, 8.267, 22.981], [0.576, 10.294, 17.022], [9.643, 1.268, 13.875], [7.778, 2.267, 14.776], [5.426, 2.655, 17.391], [2.216, 3.488, 17.534], [5.26, 2.085, 14.928], [7.706, 4.65, 17.967], [0.924, 4.898, 13.047], [8.996, 9.334, 11.983], [4.194, 0.492, 19.738], [3.532, 6.892, 14.31], [7.186, 4.542, 16.09], [7.924, 9.906, 18.104], [9.332, 3.606, 17.595], [6.911, 4.456, 13.701], [6.5, 7.252, 15.138], [9.308, 7.098, 15.156], [7.079, 5.095, 11.436], [4.068, 8.73, 16.288]]}, "run_times": ["melt and quench of 2 cells with the learned potential PET-MAD, 64 runs (163 atoms): 2,571 to 5,003 s each on 4 vCPUs (AMD EPYC, Intel Xeon).", "r²SCAN relaxation, 128 runs (163 atoms): 130 to 856 s each on 16 vCPUs (AMD EPYC, Intel Xeon).", "HSE06 single point, 4 runs (163 atoms): 419 to 709 s each on 16 vCPUs (AMD EPYC, Intel Xeon)."]}